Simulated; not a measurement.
{"formula": "SrHfO3", "space_group": "I4/mcm", "property": "surface energy and band edges", "of": {"face": "(0 0 1)", "terminations": ["SrO, with HfO2 at 2.07 Å beneath it as cut", "HfO2, with SrO at 2.07 Å beneath it as cut"]}, "method": {"name": "r²SCAN on a slab, with HSE06 for the band edges that are marked so", "program": "dft", "known_error": "In our tests on ten faces, ionisation energies were on average 0.4 eV off in HSE06 and 0.8 in r²SCAN, and up to 1.1 and 1.7 too low (MgO), and seven faces' affinities 0.3 and 0.4 eV off on average, and up to 0.9 and 1.2; the surface energy is untested."}, "notes": ["The band edges are the crystal's own, and leave out the face's states in the gap, which either side may hold.", "The slab's two sides differ, so its energy and stress are their means, and any pair of numbers is in the order of the terminations.", "The slab is bare and stoichiometric. A learned potential (PET-OMat) chose its cut and starting positions, from which r²SCAN relaxed it, with its middle held. A reconstruction may have been missed.", "The remaining notes are on the crystal's structure and ground state.", "A real form can lie above another if it is made at high pressure or temperature. DFT can also misrank two forms, as r²SCAN puts rutile above anatase, and hcp Co above bcc.", "The gap in r²SCAN is typically 20 to 30% too narrow, by our tests.", "With spin–orbit coupling a gap in r²SCAN is usually too narrow, so it needn't be nearer the real one than the gap without."], "caution": "The crystal's structure or ground state is in some doubt; see the notes after the results.", "values": {"mean_surface_energy_J_per_m2": 1.34, "ionisation_energy_eV": [4.43, 5.72], "electron_affinity_eV": [-0.28, 1.02], "ionisation_energy_hse06_eV": [5.09, 6.28], "electron_affinity_hse06_eV": [-0.64, 0.56], "filled_surface_states_above_valence_top_eV": 0.86, "mean_tensile_surface_stress_averaged_over_directions_N_per_m": 0.8, "outer_atoms_move_out_from_slab_middle_A": [{"Sr": -0.17, "O": 0.0}, {"O": -0.09, "Hf": -0.12}]}, "structure": {"cell": {"a": 5.743, "c": 8.294}, "sites": [["Sr", "4b", 0, 0.5, 0.25], ["Hf", "4c", 0, 0, 0], ["O", "4a", 0, 0, 0.25], ["O", "8h", 0.1959, 0.6959, 0]], "relaxed_in": "r²SCAN", "starting_structure": "a calculated one from the Materials Project", "slab": {"atoms": 50, "thickness_A": 20.7, "surface_cell": {"a": 5.74, "b": 5.74, "gamma": 90.0}}}, "ground_state": {"method": "r²SCAN", "program": "dft", "energy_above_hull_meV_per_atom": 7, "magnetic_order": "none"}, "notes_on_the_results": {"notes": ["The slab's lowest empty level lies 0.9 eV below the crystal's conduction band. It isn't counted as a state of the face, since it is bound by under 0.7 eV, if at all, and so probably spreads into the vacuum.", "The cut breaks 12.1 Sr–O (2.61 Å) and 6.1 Hf–O (2.07 Å) bonds per nm², besides 12.1 Sr–O (3.22 Å) contacts, for the two new faces together.", "The values leave out spin–orbit coupling, which takes the crystal's gap from 4.70 to 4.58 eV, and can move both band edges.", "The remaining notes are on the crystal's structure and ground state.", "The crystal lies 7 meV per atom above another structure of this formula, one from the Materials Project in space group Pnma."]}, "run_times": {"this_property": ["The learned potential PET-OMat, first guess at the structure, which DFT may not use (10 atoms): 10 s on 4 vCPUs (Intel Xeon).", "The learned potential PET-OMat, screening and relaxations of candidate slabs, 3 runs (at most 128 atoms): from 47 s (1 face) to 11 min (12 faces) on 16 vCPUs (AMD EPYC), summing to 14 min.", "r²SCAN single point, 3 runs (cell with vacuum): from 29 s to 51 s (both of those: 50 atoms, 16 k-points) on 16 vCPUs (AMD EPYC), summing to 2.1 min.", "r²SCAN single point, 11 runs: from 8 s (10 atoms, 96 k-points) to 4.9 min (50 atoms, 16 k-points, cell with vacuum) on 4 vCPUs (Intel Xeon), summing to 15 min.", "r²SCAN relaxation in a fixed cell, 6 runs (cell with vacuum): from 37 s (30 atoms, 9 k-points, 5 steps) to 2.5 min (50 atoms, 9 k-points, 5 steps) on 16 vCPUs, summing to 8.3 min.", "r²SCAN single point with band energies, 3 runs (cell with vacuum): from 74 s (50 atoms, 16 k-points, bands at 17 k-points) to 2.9 min (60 atoms, 12 k-points, bands at 22 k-points) on 16 vCPUs, summing to 6.2 min.", "r²SCAN single point with band energies (10 atoms, 75 k-points, bands at 1 k-point): 5 s on 4 vCPUs (AMD EPYC).", "HSE06 single point with band energies (10 atoms, 75 k-points, bands at 2 k-points): 26 s on 16 vCPUs (AMD EPYC).", "HSE06 single point, 3 runs (cell with vacuum): from 2.6 min (30 atoms, 9 k-points) to 4.5 min (40 atoms, 6 k-points) on 16 vCPUs, summing to 11 min.", "Together these used 12 vCPU-hours.", "These runs were for 3 cuts of its faces together."]}}